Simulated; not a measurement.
{"formula": "MgGa2S4", "space_group": "I-42m", "property": "spin–orbit splittings at the band edges", "method": {"name": "r²SCAN with spin–orbit coupling", "program": "dft", "known_error": "In our tests on 11 semiconductors with no atom heavier than tellurium, r²SCAN's split-off energies were typically 5% under the measured ones (in Carrier and Wei, arXiv:cond-mat/0403409), while its gaps are usually too narrow, and its spin splittings have had only one test against measurement (Sakano et al., arXiv:1205.3005)."}, "notes": ["The bands, and so the gap, were made self-consistent with spin–orbit coupling, with no atom moved.", "Coordinates of k are in the reciprocal axes of the conventional cell.", "The remaining notes are on the crystal's structure and ground state.", "The gap in r²SCAN is typically 20 to 30% too narrow, by our tests."], "values": {"r²SCAN_gap_without_the_coupling_eV": 2.58, "r²SCAN_gap_with_the_coupling_eV": 2.58, "valence_top_at": "near k = (0.31, 0.31, 0)", "conduction_bottom_at": "Γ", "valence_spin_splitting_meV": 1, "conduction_spin_splitting_meV": 0, "conduction_spin_splitting_coefficient_α_eV_Å": "under 0.05"}, "structure": {"cell": {"a": 5.195, "c": 11.398}, "sites": [["Mg", "2a", 0, 0, 0], ["Ga", "4d", 0, 0.5, 0.25], ["S", "8i", 0.2357, 0.2357, 0.3702]], "relaxed_in": "r²SCAN", "starting_structure": "a calculated one from the Alexandria database"}, "ground_state": {"method": "r²SCAN", "program": "dft", "energy_above_hull_meV_per_atom": 23, "magnetic_order": "none"}, "notes_on_the_results": {"notes": ["Without the coupling, neither edge is a threefold level that lies clear of the other bands, so no split-off energy is given.", "Spins at the valence edge: the band's two branches lie within 1 meV of each other. The edge is a valley away from the k-points at which time reversal makes them meet, so it has no linear coefficient.", "Spins at the conduction edge: the band's two branches lie within 1 meV of each other. Near Γ they have no splitting that is linear in k, or one with a coefficient under 0.05 eV Å. The fit gives about 0.013, which is too small to be resolved here.", "The remaining notes are on the crystal's structure and ground state.", "The crystal lies 23 meV per atom above another structure of this formula, one from the Materials Project in space group C2/c."]}, "run_times": {"this_property": ["r²SCAN+SOC single point with band energies (7 atoms, 75 k-points, with a search for the band edges over many further k-points): 14 s on 16 vCPUs (AMD EPYC)."]}}